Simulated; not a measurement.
{"formula": "Ca3Al2O6", "space_group": "I4/mmm", "property": "shifts of the vibrations at Γ with pressure", "method": {"name": "harmonic modes at Γ, from force constants by perturbation theory in r²SCAN, in cells with 2% less and more volume, with the shape and atoms relaxed", "program": "The DFT code, with our own scripts for the modes and their slopes", "known_error": "In our tests on 14 insulators without moments, half of 62 measured slopes, all under 10 cm⁻¹ per GPa, were met within 0.4, and nine in ten within 1.1."}, "notes": ["A Grüneisen parameter is −d ln ν/d ln V, and a slope is that times the frequency over the bulk modulus, both at zero pressure and 0 K.", "In our tests, two codes' Grüneisen parameters differed by up to 0.15 for lines above 170 cm⁻¹, and mostly by up to 0.4 for those from 90 to 150, and none under 90 was compared. For a line near 90 cm⁻¹ that pressure softens fast, they were −5.9 and −4.4.", "Polar modes are taken at their transverse frequencies.", "The remaining notes are on the crystal's structure and ground state.", "The gap in r²SCAN is typically 20 to 30% too narrow, by our tests."], "structure": {"cell": {"a": 3.655, "c": 18.892}, "sites": [["Ca", "2a", 0, 0, 0], ["Ca", "4e", 0, 0, 0.1829], ["Al", "4e", 0, 0, 0.3975], ["O", "4e", 0, 0, 0.3031], ["O", "8g", 0, 0.5, 0.0832]], "relaxed_in": "r²SCAN", "starting_structure": "a calculated one from the Open Quantum Materials Database"}, "values": {"highest_mode_slope_cm-1_per_GPa": 3.8, "highest_mode_gruneisen_parameter": 0.73, "least_gruneisen_parameter_of_modes_from_50_cm-1": 0.55, "modes": [{"frequency_cm-1": 130, "symmetry": "Eg", "allowed_in": "Raman", "gruneisen_parameter": 1.3, "slope_cm-1_per_GPa": 1.1, "kinetic_energy_and_motion": "Ca 62%, O 19%, Al 19%"}, {"frequency_cm-1": 161, "symmetry": "Eu", "allowed_in": "infrared", "gruneisen_parameter": 2.9, "slope_cm-1_per_GPa": 3.1, "kinetic_energy_and_motion": "Ca 83%, O 16%"}, {"frequency_cm-1": 191, "symmetry": "Eg", "allowed_in": "Raman", "gruneisen_parameter": 3.05, "slope_cm-1_per_GPa": 3.9, "kinetic_energy_and_motion": "O 57%, Ca 30%"}, {"frequency_cm-1": 196, "symmetry": "B2u", "allowed_in": "neither Raman nor infrared", "gruneisen_parameter": 2.13, "slope_cm-1_per_GPa": 2.8, "kinetic_energy_and_motion": "O 100%"}, {"frequency_cm-1": 224, "symmetry": "Eu", "allowed_in": "infrared", "gruneisen_parameter": 1.36, "slope_cm-1_per_GPa": 2.0, "kinetic_energy_and_motion": "O 59%, Ca 40%"}, {"frequency_cm-1": 234, "symmetry": "A2u", "allowed_in": "infrared", "gruneisen_parameter": 3.08, "slope_cm-1_per_GPa": 4.8, "kinetic_energy_and_motion": "Ca 57%, O 35%"}, {"frequency_cm-1": 262, "symmetry": "A1g", "allowed_in": "Raman", "gruneisen_parameter": 1.97, "slope_cm-1_per_GPa": 3.4, "kinetic_energy_and_motion": "O 48%, Al 42%"}, {"frequency_cm-1": 282, "symmetry": "B1g", "allowed_in": "Raman", "gruneisen_parameter": 1.7, "slope_cm-1_per_GPa": 3.2, "kinetic_energy_and_motion": "O 100%"}, {"frequency_cm-1": 299, "symmetry": "A1g", "allowed_in": "Raman", "gruneisen_parameter": 1.43, "slope_cm-1_per_GPa": 2.9, "kinetic_energy_and_motion": "Ca 88%"}, {"frequency_cm-1": 303, "symmetry": "Eu", "allowed_in": "infrared", "gruneisen_parameter": 1.58, "slope_cm-1_per_GPa": 3.2, "kinetic_energy_and_motion": "O 54%, Ca 31%, Al 15%"}, {"frequency_cm-1": 309, "symmetry": "Eg", "allowed_in": "Raman", "gruneisen_parameter": 0.87, "slope_cm-1_per_GPa": 1.8, "kinetic_energy_and_motion": "O 88%"}, {"frequency_cm-1": 323, "symmetry": "A2u", "allowed_in": "infrared", "gruneisen_parameter": 1.61, "slope_cm-1_per_GPa": 3.5, "kinetic_energy_and_motion": "Ca 88%"}, {"frequency_cm-1": 437, "symmetry": "Eu", "allowed_in": "infrared", "gruneisen_parameter": 1.27, "slope_cm-1_per_GPa": 3.7, "kinetic_energy_and_motion": "Al 51%, O 48%"}, {"frequency_cm-1": 441, "symmetry": "Eg", "allowed_in": "Raman", "gruneisen_parameter": 1.28, "slope_cm-1_per_GPa": 3.8, "kinetic_energy_and_motion": "Al 50%, O 49%"}, {"frequency_cm-1": 537, "symmetry": "A2u", "allowed_in": "infrared", "gruneisen_parameter": 0.55, "slope_cm-1_per_GPa": 2.0, "kinetic_energy_and_motion": "Al 52%, O 42%"}, {"frequency_cm-1": 569, "symmetry": "A1g", "allowed_in": "Raman", "gruneisen_parameter": 0.82, "slope_cm-1_per_GPa": 3.1, "kinetic_energy_and_motion": "O 86%"}, {"frequency_cm-1": 681, "symmetry": "Eg", "allowed_in": "Raman", "gruneisen_parameter": 1.83, "slope_cm-1_per_GPa": 8.4, "kinetic_energy_and_motion": "O 87%; stretches Al–O"}, {"frequency_cm-1": 685, "symmetry": "Eu", "allowed_in": "infrared", "gruneisen_parameter": 1.83, "slope_cm-1_per_GPa": 8.4, "kinetic_energy_and_motion": "O 88%; stretches Al–O"}, {"frequency_cm-1": 733, "symmetry": "A2u", "allowed_in": "infrared", "gruneisen_parameter": 0.98, "slope_cm-1_per_GPa": 4.8, "kinetic_energy_and_motion": "O 78%, Al 18%; stretches Al–O"}, {"frequency_cm-1": 779, "symmetry": "A1g", "allowed_in": "Raman", "gruneisen_parameter": 0.73, "slope_cm-1_per_GPa": 3.8, "kinetic_energy_and_motion": "O 64%, Al 35%; stretches Al–O"}], "bulk_modulus_GPa": 149, "percent_change_of_axes_for_1_percent_of_volume": {"a": 0.31, "c": 0.39}}, "ground_state": {"method": "r²SCAN", "program": "dft", "energy_above_hull_meV_per_atom": 42, "magnetic_order": "none"}, "notes_on_the_results": {"notes": ["A separate calculation of its harmonic spectrum, by frozen waves, found no imaginary mode at its own wavevectors."]}, "run_times": {"this_property": ["r²SCAN relaxation in a fixed cell, 5 runs (11 atoms, 288 k-points): from 13 s (2 steps) to 19 s (5 steps) on 4 vCPUs (AMD EPYC), summing to 79 s.", "r²SCAN DFPT Γ-point phonons with their ground state, 3 runs (11 atoms, 100 k-points): 8 to 10 s each on 16 vCPUs (AMD EPYC), summing to 28 s.", "Together these used 13 vCPU-minutes."]}}